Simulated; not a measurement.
{"material": "Pb(001) on LaInO₃(100) (orthorhombic perovskite structure)", "family": "metal films on oxides and halides", "design": {"metal": "Pb(001)", "substrate": "LaInO3(100)"}, "interface": "Pb(001) on LaInO₃(100) (orthorhombic perovskite structure)", "metal_structure": "fcc", "model": "A clean film on a clean face, at 0 K. It is strained to a common cell with at least six of its atoms to a layer, and never to a smaller one or a multiple of that, even where the two lattices match, so it usually meets the face at many different sites. The work of adhesion is the work to part them, or twice the metal's surface energy if that is less. The contact angle follows from it by the Young–Dupré equation.", "method": "r²SCAN+rVV10 with PAW at 450 eV, in the DFT code. The learned potential PET-MAD searched for the face's reconstruction and the film's placing, and DFT relaxed the lowest that it found, with the ceramic's lower half held and the film's outer layers rigid. There is no dipole correction. Each material's crystal and surface energy, and an insulator's band edges, were calculated once beforehand, and aren't among this design's timed runs.", "check_against_measurements": {"summary": "The work of adhesion was compared with published wetting, mostly read at second hand (Harding 1970, Ogino 1973, Li 1992, Gladkikh 2015, and others). Nearly all is of liquid drops, whose works were divided by 0.78, the median ratio of the liquids' measured tensions to the calculated surface energies. On 46 pairs, changes were 0.73 J/m² off, against 0.84 for predicting none, but changes of substrate alone were no better than predicting none, and Fe, Co and Ni on silica came out about 1 J/m² too low. So the least change is supported only for a change of metal. A single contact angle, fitted to all pairs, does better, at 0.60. Pairs that reacted in the laboratory were left out, though some are allowed here, such as Ti on MgO. The angle was not scored, and the height and the barrier are unchecked. Three pairs that were found later, on Y₂O₃ and BaTiO₃, were missed by 0.4 to 0.6 J/m², and leave those figures nearly as they are. Only 16 of the listed crystals were compared, so the rest are unchecked, as are films of Sb, Bi and compounds.", "properties": {"work of adhesion": {"bar": "missed, with an error in a change of 0.73 J/m² where at most 0.45 was allowed, and 73% of signs right where 80% were needed", "least_change_taken_as_resolved": "0.8 J/m²"}}, "failed": {"a work of adhesion's change between two substrates": "an error in a change of 0.68 J/m², against a bar of 0.45 and 0.60 for predicting no change"}}, "work_of_adhesion_J_per_m2": 0.65, "work_to_part_J_per_m2": 0.65, "work_to_part_before_sides_relax_J_per_m2": 0.88, "work_to_part_by_PET_MAD_J_per_m2": 0.39, "given_back_as_sides_relax_J_per_m2": {"film": 0.1, "ceramic": 0.14}, "contact_angle_degrees": 67, "metal_surface_energy_J_per_m2": 0.47, "ceramic_surface_energy_mean_of_both_faces_J_per_m2": 1.37, "first_layer_above_highest_ceramic_atom_angstrom": 2.34, "first_layer_to_nearest_ceramic_atom": {"Pb–O": {"least_angstrom": 2.38, "mean_angstrom": 2.95, "film_atoms": 12, "film_atoms_near_the_least": 6, "near_means_within_angstrom": 0.35}, "Pb–La": {"least_angstrom": 3.56, "mean_angstrom": 3.92, "film_atoms": 12, "film_atoms_near_the_least": 8, "near_means_within_angstrom": 0.35}, "Pb–In": {"least_angstrom": 3.4, "mean_angstrom": 3.87, "film_atoms": 12, "film_atoms_near_the_least": 3, "near_means_within_angstrom": 0.35}}, "in_the_top_angstrom_of_a_cell_of_the_bare_face": "3 O, 1 La and 2 In", "area_angstrom2": 141.0, "film_principal_strains": [0.0061, -0.0484], "angle_as_laid_between_film_shortest_in_plane_bond_and_face_shortest_repeat_degrees": 35.7, "k_mesh": [3, 2, 1], "electron_barrier_with_HSE06_edges_eV": 1.08, "ceramic_HSE06_gap_on_its_mesh_eV": 4.39, "barrier_range_over_the_middle_atoms_eV": 0.25, "barrier_definition": "The bulk's HSE06 conduction edge, lined up on the electrostatic potential at the slab's middle atoms, less the slab's r²SCAN+rVV10 Fermi level. The range is the span of those atoms' line-ups. That span is between single sites of a thin, relaxed slab, and isn't the mean's error. In 173 test designs the innermost atoms alone moved the mean by at most about 0.25 eV.", "bulk_HSE06_and_r2SCAN_edges_seconds_on_16_CPUs": 162, "crystals": ["LaInO₃ is indexed in Pnma, with a = 5.934 Å, b = 8.219 Å, c = 5.718 Å, as DFT relaxed it. It started from the Crystallography Open Database's entry 2013696, which PET-MAD relaxed first."], "structure_relaxed_by_PET_MAD": {"cell_angstrom": [[-8.219, 5.718, 0.0], [-8.219, -11.435, 0.0], [0.0, 0.0, 32.004]], "elements": ["O", "O", "O", "O", "O", "O", "La", "La", "La", "O", "O", "O", "In", "In", "In", "In", "In", "In", "O", "O", "O", "La", "La", "La", "O", "O", "O", "O", "O", "O", "O", "O", "O", "O", "O", "O", "La", "La", "La", "O", "O", "O", "In", "In", "In", "In", "In", "In", "O", "O", "O", "La", "La", "La", "O", "O", "O", "O", "O", "O", "O", "O", "O", "O", "O", "O", "La", "La", "La", "O", "O", "O", "In", "In", "In", "In", "In", "In", "O", "O", "O", "La", "La", "La", "O", "O", "O", "O", "O", "O", "O", "O", "O", "O", "O", "O", "La", "La", "La", "O", "O", "O", "In", "In", "In", "In", "In", "In", "O", "O", "O", "La", "La", "La", "O", "O", "O", "O", "O", "O", "Pb", "Pb", "Pb", "Pb", "Pb", "Pb", "Pb", "Pb", "Pb", "Pb", "Pb", "Pb", "Pb", "Pb", "Pb", "Pb", "Pb", "Pb", "Pb", "Pb", "Pb", "Pb", "Pb", "Pb", "Pb", "Pb", "Pb", "Pb", "Pb", "Pb", "Pb", "Pb", "Pb", "Pb", "Pb", "Pb", "Pb", "Pb", "Pb", "Pb", "Pb", "Pb", "Pb", "Pb", "Pb", "Pb", "Pb", "Pb"], "positions_angstrom": [[-12.473, -3.768, 5.5], [-4.254, 1.949, 5.5], [-4.254, -3.768, 5.5], [-8.079, -9.486, 5.5], [-8.079, 1.949, 5.5], [-8.079, -3.768, 5.5], [-10.276, -2.99, 6.146], [-10.276, -8.707, 6.146], [-10.276, 2.728, 6.146], [-6.166, -6.365, 6.036], [-14.385, -6.365, 6.036], [-6.166, -0.647, 6.036], [-8.105, -5.63, 6.436], [-16.324, -5.63, 6.436], [-8.105, 0.088, 6.436], [-12.446, -5.63, 6.436], [-4.227, 0.088, 6.436], [-4.227, -5.63, 6.436], [-10.276, -5.319, 6.503], [-2.057, 0.398, 6.503], [-10.276, 0.398, 6.503], [-14.386, -2.917, 6.546], [-6.167, 2.8, 6.546], [-6.167, -2.917, 6.546], [-11.851, -1.688, 7.494], [-11.851, -7.406, 7.494], [-3.632, -1.688, 7.494], [-8.699, -1.688, 7.493], [-8.699, -7.405, 7.493], [-8.699, 4.03, 7.493], [-12.79, -4.656, 8.282], [-4.57, 1.062, 8.282], [-4.57, -4.656, 8.282], [-7.757, -10.372, 8.28], [-7.757, 1.064, 8.28], [-7.757, -4.654, 8.28], [-10.276, -0.124, 8.975], [-10.276, -5.841, 8.975], [-2.056, -0.124, 8.975], [-6.165, -7.902, 9.017], [-6.165, 3.534, 9.017], [-6.165, -2.184, 9.017], [-8.184, -2.834, 9.302], [-8.184, -8.552, 9.302], [-8.184, 2.884, 9.302], [-12.365, -2.834, 9.303], [-4.146, 2.883, 9.303], [-4.146, -2.834, 9.303], [-10.274, -3.458, 9.425], [-10.274, -9.176, 9.425], [-10.274, 2.26, 9.425], [-14.384, -5.626, 9.75], [-6.165, 0.092, 9.75], [-6.165, -5.626, 9.75], [-11.841, -1.119, 10.513], [-11.841, -6.837, 10.513], [-3.622, -1.119, 10.513], [-8.706, -1.119, 10.513], [-8.706, -6.837, 10.513], [-8.706, 4.599, 10.513], [-12.787, -3.953, 11.169], [-4.566, 1.763, 11.16], [-4.58, -3.958, 11.166], [-7.751, -9.67, 11.165], [-7.743, 1.765, 11.163], [-7.761, -3.947, 11.171], [-10.264, -2.767, 11.904], [-10.297, -8.479, 11.925], [-2.054, -2.758, 11.894], [-6.162, -6.324, 12.19], [-14.387, -6.321, 12.165], [-6.167, -0.615, 12.232], [-8.247, -5.709, 12.317], [-0.03, 0.012, 12.327], [-8.244, 0.021, 12.322], [-12.311, -5.715, 12.333], [-4.081, 0.016, 12.318], [-12.299, 0.007, 12.324], [-10.279, -5.059, 12.605], [-2.057, 0.666, 12.617], [-10.271, 0.665, 12.619], [-14.38, -2.98, 12.666], [-6.132, 2.756, 12.683], [-6.167, -2.995, 12.685], [-11.816, -1.766, 13.442], [-11.84, -7.479, 13.499], [-3.65, -1.781, 13.42], [-8.696, -1.764, 13.463], [-8.708, -7.485, 13.429], [-8.764, 3.969, 13.446], [-12.813, -4.556, 14.157], [-4.576, 1.156, 14.147], [-4.575, -4.601, 14.173], [-7.732, -10.295, 14.159], [-7.743, 1.164, 14.158], [-7.766, -4.595, 14.172], [-10.256, -0.091, 14.998], [-10.286, -5.815, 14.975], [-2.074, -0.049, 15.018], [-6.165, -8.077, 15.076], [-6.194, 3.447, 15.003], [-6.156, -2.459, 15.11], [-8.305, -2.829, 15.304], [-8.302, -8.539, 15.248], [-8.297, 2.923, 15.258], [-12.247, -2.805, 15.27], [-12.296, -8.555, 15.428], [-3.994, -2.837, 15.24], [-10.288, -3.525, 15.609], [-10.261, -9.22, 15.573], [-10.257, 2.177, 15.615], [-14.374, -5.749, 15.556], [-6.14, -0.12, 15.424], [-6.191, -5.783, 15.547], [-12.136, -0.929, 16.243], [-12.13, -6.572, 16.262], [-3.919, -0.985, 16.244], [-8.395, -0.927, 16.243], [-8.432, -6.678, 16.247], [-8.436, 4.792, 16.245], [-23.196, -10.133, 18.787], [-21.024, -7.284, 18.545], [-19.061, -4.423, 18.795], [-25.166, -12.937, 18.566], [-20.522, -12.316, 18.634], [-18.546, -9.47, 18.711], [-16.403, -6.731, 18.609], [-22.666, -15.256, 18.65], [-26.341, -8.908, 18.662], [-24.343, -5.997, 18.522], [-22.237, -3.439, 18.204], [-28.319, -11.722, 18.576], [-25.731, -10.822, 21.291], [-23.699, -8.022, 21.178], [-21.58, -5.012, 21.055], [-19.523, -2.315, 21.24], [-22.939, -12.652, 21.221], [-20.863, -9.806, 21.262], [-18.824, -6.95, 21.204], [-16.68, -4.111, 21.218], [-20.398, -14.806, 21.18], [-18.279, -11.906, 21.257], [-16.22, -9.09, 21.215], [-14.111, -6.214, 21.247], [-23.334, -10.383, 24.028], [-21.279, -7.524, 24.028], [-19.224, -4.665, 24.028], [-25.389, -13.242, 24.028], [-20.594, -12.289, 24.028], [-18.54, -9.43, 24.028], [-16.485, -6.571, 24.028], [-22.649, -15.148, 24.028], [-26.074, -8.477, 24.028], [-24.019, -5.618, 24.028], [-21.964, -2.76, 24.028], [-28.128, -11.336, 24.028], [-25.731, -10.86, 26.504], [-23.676, -8.001, 26.504], [-21.622, -5.142, 26.504], [-19.567, -2.283, 26.504], [-22.992, -12.765, 26.504], [-20.937, -9.907, 26.504], [-18.882, -7.048, 26.504], [-16.827, -4.189, 26.504], [-20.252, -14.671, 26.504], [-18.197, -11.812, 26.504], [-16.142, -8.954, 26.504], [-14.088, -6.095, 26.504]]}, "structure_relaxed_by_DFT": {"cell_angstrom": [[-8.219, 5.718, 0.0], [-8.219, -11.435, 0.0], [0.0, 0.0, 32.004]], "elements": ["O", "O", "O", "O", "O", "O", "La", "La", "La", "O", "O", "O", "In", "In", "In", "In", "In", "In", "O", "O", "O", "La", "La", "La", "O", "O", "O", "O", "O", "O", "O", "O", "O", "O", "O", "O", "La", "La", "La", "O", "O", "O", "In", "In", "In", "In", "In", "In", "O", "O", "O", "La", "La", "La", "O", "O", "O", "O", "O", "O", "O", "O", "O", "O", "O", "O", "La", "La", "La", "O", "O", "O", "In", "In", "In", "In", "In", "In", "O", "O", "O", "La", "La", "La", "O", "O", "O", "O", "O", "O", "O", "O", "O", "O", "O", "O", "La", "La", "La", "O", "O", "O", "In", "In", "In", "In", "In", "In", "O", "O", "O", "La", "La", "La", "O", "O", "O", "O", "O", "O", "Pb", "Pb", "Pb", "Pb", "Pb", "Pb", "Pb", "Pb", "Pb", "Pb", "Pb", "Pb", "Pb", "Pb", "Pb", "Pb", "Pb", "Pb", "Pb", "Pb", "Pb", "Pb", "Pb", "Pb", "Pb", "Pb", "Pb", "Pb", "Pb", "Pb", "Pb", "Pb", "Pb", "Pb", "Pb", "Pb", "Pb", "Pb", "Pb", "Pb", "Pb", "Pb", "Pb", "Pb", "Pb", "Pb", "Pb", "Pb"], "positions_angstrom": [[-12.473, -3.768, 5.5], [-4.254, 1.949, 5.5], [-4.254, -3.768, 5.5], [-8.079, -9.486, 5.5], [-8.079, 1.949, 5.5], [-8.079, -3.768, 5.5], [-10.276, -2.99, 6.146], [-10.276, -8.707, 6.146], [-10.276, 2.728, 6.146], [-6.166, -6.365, 6.036], [-14.385, -6.365, 6.036], [-6.166, -0.647, 6.036], [-8.105, -5.63, 6.436], [-16.324, -5.63, 6.436], [-8.105, 0.088, 6.436], [-12.446, -5.63, 6.436], [-4.227, 0.088, 6.436], [-4.227, -5.63, 6.436], [-10.276, -5.319, 6.503], [-2.057, 0.398, 6.503], [-10.276, 0.398, 6.503], [-14.386, -2.917, 6.546], [-6.167, 2.8, 6.546], [-6.167, -2.917, 6.546], [-11.851, -1.688, 7.494], [-11.851, -7.406, 7.494], [-3.632, -1.688, 7.494], [-8.699, -1.688, 7.493], [-8.699, -7.405, 7.493], [-8.699, 4.03, 7.493], [-12.79, -4.656, 8.282], [-4.57, 1.062, 8.282], [-4.57, -4.656, 8.282], [-7.757, -10.372, 8.28], [-7.757, 1.064, 8.28], [-7.757, -4.654, 8.28], [-10.276, -0.124, 8.975], [-10.276, -5.841, 8.975], [-2.056, -0.124, 8.975], [-6.165, -7.902, 9.017], [-6.165, 3.534, 9.017], [-6.165, -2.184, 9.017], [-8.184, -2.834, 9.302], [-8.184, -8.552, 9.302], [-8.184, 2.884, 9.302], [-12.365, -2.834, 9.303], [-4.146, 2.883, 9.303], [-4.146, -2.834, 9.303], [-10.274, -3.458, 9.425], [-10.274, -9.176, 9.425], [-10.274, 2.26, 9.425], [-14.384, -5.626, 9.75], [-6.165, 0.092, 9.75], [-6.165, -5.626, 9.75], [-11.841, -1.119, 10.513], [-11.841, -6.837, 10.513], [-3.622, -1.119, 10.513], [-8.706, -1.119, 10.513], [-8.706, -6.837, 10.513], [-8.706, 4.599, 10.513], [-12.788, -3.962, 11.148], [-4.566, 1.761, 11.142], [-4.581, -3.96, 11.148], [-7.747, -9.681, 11.144], [-7.742, 1.758, 11.142], [-7.756, -3.956, 11.15], [-10.265, -2.763, 11.92], [-10.296, -8.478, 11.947], [-2.053, -2.756, 11.922], [-6.162, -6.316, 12.168], [-14.384, -6.319, 12.146], [-6.164, -0.609, 12.18], [-8.246, -5.703, 12.319], [-0.027, 0.013, 12.33], [-8.243, 0.023, 12.321], [-12.306, -5.714, 12.335], [-4.081, 0.019, 12.316], [-12.298, 0.017, 12.326], [-10.276, -5.053, 12.586], [-2.055, 0.668, 12.591], [-10.271, 0.67, 12.595], [-14.38, -2.969, 12.645], [-6.139, 2.765, 12.668], [-6.169, -2.973, 12.669], [-11.828, -1.76, 13.424], [-11.838, -7.469, 13.496], [-3.649, -1.765, 13.423], [-8.691, -1.758, 13.445], [-8.697, -7.477, 13.421], [-8.745, 3.97, 13.44], [-12.814, -4.554, 14.13], [-4.576, 1.173, 14.12], [-4.587, -4.578, 14.149], [-7.716, -10.278, 14.124], [-7.728, 1.177, 14.122], [-7.754, -4.576, 14.149], [-10.253, -0.071, 15.0], [-10.283, -5.809, 14.978], [-2.088, -0.046, 15.01], [-6.158, -8.086, 15.056], [-6.188, 3.446, 14.99], [-6.162, -2.415, 15.075], [-8.3, -2.814, 15.299], [-8.292, -8.533, 15.244], [-8.292, 2.924, 15.272], [-12.238, -2.809, 15.249], [-12.295, -8.542, 15.429], [-4.011, -2.82, 15.254], [-10.279, -3.525, 15.558], [-10.258, -9.208, 15.526], [-10.262, 2.193, 15.548], [-14.376, -5.743, 15.513], [-6.137, -0.08, 15.405], [-6.182, -5.788, 15.489], [-12.131, -0.931, 16.213], [-12.146, -6.557, 16.256], [-3.924, -0.95, 16.239], [-8.399, -0.907, 16.223], [-8.421, -6.659, 16.235], [-8.442, 4.823, 16.217], [-23.099, -10.109, 18.741], [-21.139, -7.28, 18.539], [-19.129, -4.299, 18.661], [-25.242, -12.958, 18.545], [-20.448, -12.304, 18.595], [-18.636, -9.447, 18.782], [-16.585, -6.57, 18.596], [-22.72, -15.181, 18.691], [-26.271, -8.854, 18.71], [-24.33, -5.881, 18.498], [-22.367, -3.268, 18.245], [-28.242, -11.56, 18.543], [-25.687, -10.863, 21.176], [-23.673, -7.971, 21.051], [-21.655, -4.972, 20.906], [-19.51, -2.269, 21.122], [-22.908, -12.685, 20.96], [-20.889, -9.85, 21.17], [-18.941, -6.882, 21.044], [-16.756, -4.154, 21.167], [-20.341, -14.8, 21.143], [-18.223, -11.877, 21.154], [-16.274, -9.023, 21.123], [-14.071, -6.201, 20.884], [-23.325, -10.39, 23.71], [-21.271, -7.532, 23.71], [-19.216, -4.673, 23.71], [-25.38, -13.249, 23.71], [-20.586, -12.296, 23.71], [-18.531, -9.437, 23.71], [-16.476, -6.579, 23.71], [-22.64, -15.155, 23.71], [-26.065, -8.484, 23.71], [-24.01, -5.626, 23.71], [-21.956, -2.767, 23.71], [-28.12, -11.343, 23.71], [-25.723, -10.867, 26.187], [-23.668, -8.008, 26.187], [-21.613, -5.149, 26.187], [-19.558, -2.29, 26.187], [-22.983, -12.773, 26.187], [-20.928, -9.914, 26.187], [-18.873, -7.055, 26.187], [-16.819, -4.196, 26.187], [-20.243, -14.679, 26.187], [-18.188, -11.82, 26.187], [-16.134, -8.961, 26.187], [-14.079, -6.102, 26.187]]}, "run_times": ["search of a film's placings with PET-MAD (168 atoms): 342 s on 16 vCPUs (AMD EPYC).", "r²SCAN+rVV10 relaxation of a slab, 5 runs (48 to 168 atoms): 65 to 813 s each on 16 vCPUs (AMD EPYC, Intel Xeon).", "r²SCAN+rVV10 levels of a slab (168 atoms): 205 s on 16 vCPUs (Intel Xeon)."]}